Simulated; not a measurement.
{"formula": "Sr5Cr3F19", "space_group": "P1", "property": "band gap and magnetic moments under pressure", "method": {"name": "r²SCAN+U (U = 1 eV on Cr), from cells of slightly less and more volume with the shape and atoms relaxed, at 0 K", "program": "dft", "known_error": "In our tests of r²SCAN on nine mostly stiff crystals without moments, the gap's dE/d ln V was on average 1.0 eV from the measured one and its dE/dP 7 meV per GPa, though a soft crystal's error per GPa can be many times that, and those tests say nothing of a magnet's slopes."}, "notes": ["The remaining notes are on the crystal's structure and ground state.", "In our tests on five chlorides and bromides, the gap in r²SCAN with a U was up to 1.5 eV too narrow. We have tested no fluoride, whose gap may be several eV too narrow.", "r²SCAN+U can choose the wrong magnetic order, or give one to a crystal that really has none."], "caution": "Some of these results are doubtful; see the notes after them.", "structure": {"cell": {"a": 7.249, "b": 10.623, "c": 10.745, "alpha": 84.03, "beta": 71.96, "gamma": 70.05}, "sites": [["Sr", "1a", 0, 0, 0], ["Sr", "1a", 0.004, 0.6861, 0.7982], ["Sr", "1a", 0.1717, 0.8457, 0.3097], ["Sr", "1a", 0.3394, 0.1856, 0.6421], ["Sr", "1a", 0.5084, 0.3482, 0.1443], ["Sr", "1a", 0.5276, 1.0331, 0.9359], ["Sr", "1a", 0.5521, 0.7901, 0.6234], ["Sr", "1a", 0.6923, 0.3593, 0.7486], ["Sr", "1a", 0.8104, 0.6884, 0.1912], ["Sr", "1a", 0.9738, 0.248, 0.3018], ["Cr", "1a", 0.0289, 0.5264, 0.4629], ["Cr", "1a", 0.0964, 0.3517, 0.9526], ["Cr", "1a", 0.4135, 0.6865, 0.9899], ["Cr", "1a", 0.5231, 0.5145, 0.4771], ["Cr", "1a", 0.5735, 0.0376, 0.304], ["Cr", "1a", 0.9412, 1.0052, 0.6278], ["F", "1a", -0.0464, 0.0474, 0.4496], ["F", "1a", 0.0154, 0.1578, 0.6448], ["F", "1a", 0.1546, 0.3649, 0.5308], ["F", "1a", 0.1109, 0.0555, 0.1755], ["F", "1a", 0.1706, 0.6936, 0.1323], ["F", "1a", 0.2108, 0.8805, 0.5692], ["F", "1a", 0.1748, 0.169, 0.904], ["F", "1a", 0.1267, 0.4542, 0.2894], ["F", "1a", 0.2542, 0.2874, 0.075], ["F", "1a", 0.2565, 0.587, 0.4473], ["F", "1a", 0.2512, 0.7489, 0.8706], ["F", "1a", 0.3486, 0.8686, 0.0314], ["F", "1a", 0.3059, 0.1625, 0.345], ["F", "1a", 0.3351, 0.3541, 0.8136], ["F", "1a", 0.4022, 0.9723, 0.7668], ["F", "1a", 0.4868, 0.8956, 0.273], ["F", "1a", 0.5451, 0.9955, 0.4845], ["F", "1a", 0.4841, 0.5004, 0.9526], ["F", "1a", 0.4231, 0.5844, 0.6519], ["F", "1a", 0.5486, 0.6378, 0.1226], ["F", "1a", 0.5489, 0.681, 0.4143], ["F", "1a", 0.5392, 0.3424, 0.5488], ["F", "1a", 0.6426, 0.4466, 0.3061], ["F", "1a", 0.6412, 0.7034, 0.8499], ["F", "1a", 0.6079, 0.0863, 0.1256], ["F", "1a", 0.7084, 0.2099, 0.9278], ["F", "1a", 0.6634, 0.1242, 0.7006], ["F", "1a", 0.6648, 0.1853, 0.3095], ["F", "1a", 0.8512, 0.8556, 0.628], ["F", "1a", 0.8046, 0.8314, 0.0025], ["F", "1a", 0.8023, 0.456, 0.4907], ["F", "1a", 0.8496, 0.9129, 0.2416], ["F", "1a", 0.8912, 0.5962, 0.6328], ["F", "1a", 0.9302, 0.9537, 0.8035], ["F", "1a", 0.8723, 0.3251, 0.0892], ["F", "1a", 0.9093, 0.6992, 0.3978], ["F", "1a", 0.954, 0.4026, 0.8245], ["F", "1a", 1.0189, 0.5373, -0.0055]], "relaxed_in": "r²SCAN+U (U = 1 eV on Cr)", "starting_structure": "a calculated one from the Materials Project"}, "values": {"gap_slope_with_pressure_meV_per_GPa": null, "gap_slope_with_log_volume_eV": null, "least_direct_gap_slope_with_log_volume_eV": null, "log_moment_slope_with_log_volume": null, "hydrostatic_bulk_modulus_GPa": null}, "ground_state": {"method": "r²SCAN+U", "program": "dft", "energy_above_hull_meV_per_atom": 4, "band_gap_eV": 2.92, "magnetic_order": "ferromagnetic", "kind_of_order_is_decided_in_this_method": false}, "notes_on_the_results": {"notes": ["Under pressure the structure rearranges, with atoms moving by up to 0.14 Å, so the numbers that follow may be far off, and don't count as results. With 2% less and more volume (steps of 0.02 in ln V), and the shape and atoms relaxed, in the same magnetic order, the pressure changes by +1.16 and −0.98 GPa, which is a bulk modulus of 53.6 GPa. Each 1% of volume changes a by 0.31%, b by 0.28% and c by 0.32%, and the angles too. The r²SCAN+U gap changes by −8 meV when squeezed and by +17 meV when stretched. Those make no single slope. The squeezed side alone gives a dE/d ln V of 0.42 eV and the stretched side 0.87, and neither counts as a result. The least direct gap changes by −9 meV when squeezed and by +17 meV when stretched. Those make no single slope. The squeezed side alone gives a dE/d ln V of 0.43 eV and the stretched side 0.87, and neither counts as a result. The integral of the spin density's size, which is 0.35 μB per atom, changes by −0.04% when squeezed and by +0.04% when stretched, so d ln m/d ln V is 0.02. The net moment doesn't change.", "The remaining notes are on the crystal's structure and ground state.", "The crystal's relaxation moved far from the starting structure.", "The magnetic order is undecided, since the lowest states are too close to rank with confidence."]}, "run_times": {"this_property": ["r²SCAN+U relaxation in a fixed cell, 11 runs (54 atoms, 60 k-points, spin-polarised): from 3.8 min (5 steps) to 19 min (6 steps) on 16 vCPUs, summing to 2.2 h.", "r²SCAN+U single point with band energies, 3 runs (54 atoms, 60 k-points, spin-polarised): from 4.0 min (bands at 36 k-points) to 5.3 min (bands at 37 k-points) on 16 vCPUs (Intel Xeon), summing to 14 min.", "Together these used 39 vCPU-hours."]}}